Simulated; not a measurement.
{"property": "core-level binding energies and their shifts (XPS)", "surface": "bare NiAl(110)", "species": "WF6 (tungsten hexafluoride), adsorbed whole. Its W is bonded to 1 Ni of the surface; 4 of its F are each bonded to 1 Al of the surface.", "structure_from": "r²SCAN+rVV10 in our DFT code relaxed it, after a search with a learned potential. It's the lowest structure found in which the adsorbate stays whole, but the search also met a lower product of a reaction. In that functional it lies at -1.78 eV from the clean slab and the free adsorbate.", "series": ["Core levels after adsorption of compounds of W on bare NiAl(110), changing the ligands", "Core levels after adsorption of the compounds MF6 on bare NiAl(110), changing the central atom M", "Core levels after adsorption of WF6 on bare silicides and aluminides, changing the compound"], "slab": "The slab was cut from the bulk crystal, with 4 atomic layers. The lowest 2 are held at the bulk's places. Here its cell has 32 Ni, 32 Al, W and 6 F in all, on 0.92 nm², which makes 1.08 of the added species per nm².", "definition": "A binding energy is the energy that takes one electron out of that atom's core shell, with the other electrons relaxed and the nuclei held, as in the main line of an X-ray photoelectron spectrum (XPS). It counts from the Fermi level. For a shift from a gas, the clean face's work function is added. A shift is this line less the other, so that a positive one is a higher binding energy. Its initial-state part is the change in the depth of the shell's Kohn–Sham level without a hole, and its final-state part is the rest, which is negative where the hole is better screened. Satellites, multiplets and vibrations are left out.", "method": "Plane-wave PAW DFT in VASP 6.6.1, in r²SCAN, RPBE and PBEsol, all on that one structure, with a cutoff of 450 eV, real-space projectors, Gaussian smearing of 0.15 eV, a Γ-centred 3×3 mesh, and the Coulomb kernel cut off across the vacuum. The PAW files are Ni, Al_GW, W_sv_GW and F. Each energy is the difference of two self-consistent total energies, with and without the hole (ΔSCF). The hole is spherical and has no spin, and the rest of the core is frozen. The runs are spin-polarised, with a free moment. The electron goes to the Fermi level. Our own classical correction, for a charge and its mirror image with the calculated dipole, takes out the repulsion of the hole's periodic images. Where a run lost the species' moment, it was started again with a moment held at first and then freed, and the lower state is used, unless that start failed or strongly magnetised the slab. Charges are Bader's, from critic2, and count the hole's own. They're only a rough guide to a shift, since a hole makes its atom's basin swell, and the border between two atoms of one element moves easily. So a species' gain of Bader electrons overstates what the hole draws from the slab, most of all where its atom is bonded to the surface. A bond here is a distance within about 0.4 Å of the sum of two covalent radii.", "scale": "The calculation gives only differences, so each functional is made to match one measured line of each element, which no shift depends on: W 4f7/2 at 31.4 eV from the Fermi level in tungsten (as given by the X-Ray Data Booklet); F 1s at 694.31 eV in HF gas (as given by Beach, 1985); Ni 2p3/2 at 852.8 eV from the Fermi level in NiAl (as given by Hsu et al., 1988); Al 2p3/2 at 72.7 eV from the Fermi level in aluminium (as given by Preobrajenski et al., 2021).", "known_errors": "Our lab check was on faces of metals, clean and with atoms or small molecules. r²SCAN missed 19 measured shifts of the substrate's own top atoms by 0.07 eV on average, or 20% of their mean size (RPBE by 0.06 eV and PBEsol by 0.06 eV), and by 0.1 at most, and had the right sign in 15 of the 15 of 0.2 eV or more. It missed 34 binding energies by 0.20 eV on average, or 0.05% (RPBE by 0.26 eV and PBEsol by 0.27 eV), and by 0.7 at most. In a change of those from one species or surface to another it missed by 0.29 eV, or 23% of the changes' mean size. That met our own marks. It had no case like this one, with such a species on this sort of substrate, so these values' errors may be larger. A transition metal's own line in a compound is less sure: r²SCAN missed 6 measured shifts of Ti, Cr, Fe and Co between gases by 0.45 eV on average, or 18% (HSE06 by 0.30 eV). The scale of W and Al is set in a metallic crystal, and carries over to other materials less well. On such scales r²SCAN's binding energies of gases were off from measurements by -0.1 to +0.1 eV for Sn, -1.2 to -0.3 eV for Ti, -1.1 to -0.3 eV for Cr, +0.3 to +0.4 eV for Fe and +0.2 to +0.9 eV for Co (at most 0.3%), and no other element was tested. A distance between such a line and another element's has that error too, and shifts between like compounds should be surer. On the molecules by which we chose the PAW files, r²SCAN's shifts differed on average from those of all-electron PySCF, whose whole core relaxes, by 0.07 eV for W (1%; 4 molecules; 0.03 eV in the final-state part alone), 0.03 eV for F (3%; 8 molecules; 0.01 eV in the final-state part alone), 0.08 eV for Ni (8%; 3 molecules; 0.23 eV in the final-state part alone) and 0.15 eV for Al (6%; 6 molecules; 0.09 eV in the final-state part alone). In tests on Al, Cu or Ru, a line moved by 0.02 eV on average and 0.07 at most with the holes twice as far apart, at the same coverage (6 holes, in PBEsol); by 0.01 eV on average and 0.02 at most with a finer k-mesh (6 holes, in PBEsol); by 0.04 eV on average and 0.14 at most with a cutoff of 600 eV and exact projectors (6 holes, in r²SCAN). At the top of a tall species the holes' distance moved one by 0.11 eV. No thicker slab of a metal was tested. No shift of a surface species from a free molecule was checked against measurements, and such a one also has the error of the face's vacuum level. The lines are for this coverage, and include the field of the species in the other cells. In three PBEsol tests outside metals, a quarter of the coverage moved a line by 0.14 to 0.37 eV, or 14 to 27% of the species' change to the vacuum level. A line also depends on its structure: bonds 0.02 Å shorter moved one molecule's Hf 4f by 0.22 eV.", "doubts_on_the_structure": ["It counts as whole, but has 2 W–F bonds stretched by over 18%, and so has gone part of the way to a reaction."], "substrate": {"about": "Its own lines are of a hole in a supercell of 128 atoms of the bulk crystal, at the slab's calculated lattice. The scales' crystals have lattices of their own, so even a pure metal's line can differ a little from the one that sets its scale.", "binding_energy_eV": {"Ni 2p3/2": {"r²SCAN": 852.87, "RPBE": 852.87, "PBEsol": 852.87}, "Al 2p3/2": {"r²SCAN": 72.42, "RPBE": 72.48, "PBEsol": 72.46}}, "clean_face's_work_function_eV": {"r²SCAN": 4.83, "RPBE": 4.62, "PBEsol": 4.81}, "work_function_with_the_species_in_r²SCAN_eV": 5.66}, "lines": [{"line": "W 4f7/2", "atom": "W1", "which_is": "W in WF6, bonded to 6 F, and to Ni of the surface", "atoms_like_it_with_itself": 1, "bond_lengths_ang": {"F": [1.85, 1.88, 2.06, 2.07, 2.17, 2.18], "surface Ni": [2.41]}, "height_over_the_clean_face's_outermost_heavy_atom_ang": 2.1, "doubt": "The atom has a moment, so its measured line is split by the hole's spin, and this is only about the mean of those parts.", "binding_energy_eV": {"r²SCAN": 33.86, "RPBE": 33.75, "PBEsol": 33.74}, "shifts": [{"from": "free WF6's W bonded to 6 F", "eV": {"r²SCAN": -7.18, "RPBE": -6.81, "PBEsol": -6.63}, "initial-state_part_in_r²SCAN_eV": -2.88, "final-state_part_in_r²SCAN_eV": -4.3}], "in_r²SCAN": {"bader_charge_without_and_with_the_hole_e": [2.46, 2.12], "species'_gain_of_bader_electrons_with_the_hole": 1.15, "moment_without_and_with_the_hole_muB": [0.73, 0.87], "correction_for_the_hole's_images_already_included_eV": 0.0}}, {"line": "F 1s", "atom": "F2", "which_is": "F in WF6, bonded to W, and to Al of the surface", "atoms_like_it_with_itself": 2, "bond_lengths_ang": {"W": [2.18], "surface Al": [1.8]}, "height_over_the_clean_face's_outermost_heavy_atom_ang": 1.8, "binding_energy_eV": {"r²SCAN": 684.85, "RPBE": 684.82, "PBEsol": 684.96}, "shifts": [{"from": "free WF6's F bonded to W", "eV": {"r²SCAN": -3.72, "RPBE": -3.71, "PBEsol": -3.57}, "initial-state_part_in_r²SCAN_eV": -1.29, "final-state_part_in_r²SCAN_eV": -2.43}], "in_r²SCAN": {"bader_charge_without_and_with_the_hole_e": [-0.82, -0.09], "species'_gain_of_bader_electrons_with_the_hole": 0.49, "correction_for_the_hole's_images_already_included_eV": -0.01}}, {"line": "F 1s", "atom": "F3", "which_is": "F in WF6, bonded to W, and to Al of the surface", "atoms_like_it_with_itself": 2, "bond_lengths_ang": {"W": [2.07], "surface Al": [1.86]}, "height_over_the_clean_face's_outermost_heavy_atom_ang": 2.0, "binding_energy_eV": {"r²SCAN": 685.15, "RPBE": 685.13, "PBEsol": 685.26}, "shifts": [{"from": "free WF6's F bonded to W", "eV": {"r²SCAN": -3.41, "RPBE": -3.4, "PBEsol": -3.27}, "initial-state_part_in_r²SCAN_eV": -0.92, "final-state_part_in_r²SCAN_eV": -2.49}], "in_r²SCAN": {"bader_charge_without_and_with_the_hole_e": [-0.8, -0.09], "species'_gain_of_bader_electrons_with_the_hole": 0.56, "correction_for_the_hole's_images_already_included_eV": -0.01}}, {"line": "F 1s", "atom": "F4", "which_is": "F in WF6, bonded to W", "atoms_like_it_with_itself": 1, "bond_lengths_ang": {"W": [1.88]}, "height_over_the_clean_face's_outermost_heavy_atom_ang": 3.7, "binding_energy_eV": {"r²SCAN": 683.67, "RPBE": 683.86, "PBEsol": 683.96}, "shifts": [{"from": "free WF6's F bonded to W", "eV": {"r²SCAN": -4.9, "RPBE": -4.66, "PBEsol": -4.57}, "initial-state_part_in_r²SCAN_eV": -2.02, "final-state_part_in_r²SCAN_eV": -2.88}], "in_r²SCAN": {"bader_charge_without_and_with_the_hole_e": [-0.58, 0.02], "species'_gain_of_bader_electrons_with_the_hole": 0.84, "correction_for_the_hole's_images_already_included_eV": -0.1}}, {"line": "F 1s", "atom": "F5", "which_is": "F in WF6, bonded to W", "atoms_like_it_with_itself": 1, "bond_lengths_ang": {"W": [1.85]}, "height_over_the_clean_face's_outermost_heavy_atom_ang": 2.7, "binding_energy_eV": {"r²SCAN": 684.35, "RPBE": 684.47, "PBEsol": 684.59}, "shifts": [{"from": "free WF6's F bonded to W", "eV": {"r²SCAN": -4.22, "RPBE": -4.05, "PBEsol": -3.94}, "initial-state_part_in_r²SCAN_eV": -1.18, "final-state_part_in_r²SCAN_eV": -3.04}], "in_r²SCAN": {"bader_charge_without_and_with_the_hole_e": [-0.59, 0.01], "species'_gain_of_bader_electrons_with_the_hole": 0.73, "correction_for_the_hole's_images_already_included_eV": -0.02}}, {"line": "Ni 2p3/2", "atom": "Ni6", "which_is": "surface Ni bonded to 6 Al and 3 Ni, and to W of the species", "atoms_like_it_with_itself": 1, "bond_lengths_ang": {"Al": [2.28, 2.41, 2.5, 2.5, 2.59, 2.6], "Ni": [2.66, 2.67, 2.67], "species W": [2.41]}, "height_over_the_clean_face's_outermost_heavy_atom_ang": -0.3, "binding_energy_eV": {"r²SCAN": 853.13, "RPBE": 853.14, "PBEsol": 853.14}, "shifts": [{"from": "the substrate's own line", "eV": {"r²SCAN": 0.26, "RPBE": 0.27, "PBEsol": 0.27}, "initial-state_part_in_r²SCAN_eV": 0.29, "final-state_part_in_r²SCAN_eV": -0.03}], "in_r²SCAN": {"bader_charge_without_and_with_the_hole_e": [-1.89, -1.21], "moment_without_and_with_the_hole_muB": [0.12, 0.04], "correction_for_the_hole's_images_already_included_eV": 0.0}}, {"line": "Al 2p3/2", "atom": "Al7", "which_is": "surface Al bonded to 6 Ni and 3 Al, and to F of the species", "atoms_like_it_with_itself": 4, "bond_lengths_ang": {"Ni": [2.47, 2.48, 2.5, 2.56, 2.66, 2.67], "Al": [2.83, 2.91, 2.99], "species F": [1.86]}, "height_over_the_clean_face's_outermost_heavy_atom_ang": 0.2, "binding_energy_eV": {"r²SCAN": 72.92, "RPBE": 72.97, "PBEsol": 72.94}, "shifts": [{"from": "the substrate's own line", "eV": {"r²SCAN": 0.5, "RPBE": 0.49, "PBEsol": 0.49}, "initial-state_part_in_r²SCAN_eV": 0.51, "final-state_part_in_r²SCAN_eV": -0.01}], "in_r²SCAN": {"bader_charge_without_and_with_the_hole_e": [1.83, 0.44], "range_of_the_like_atoms'_initial-state_shifts_from_this_one_eV": [-0.02, 0.08], "correction_for_the_hole's_images_already_included_eV": 0.0}}], "agreement_of_the_functionals": {"shifts_whose_sign_they_agree_on": 7, "shifts_whose_sign_they_disagree_on": 0, "their_mean_span": "0.21 eV, or 6% of the shifts' mean size"}, "clean_face's_top_atoms'_binding_energies_in_r²SCAN_eV": ["Al bonded to 6 Ni and 4 Al, 0.0 Å deep: 72.25", "Ni bonded to 6 Al and 4 Ni, 0.2 Å deep: 852.50", "Al bonded to 8 Ni and 6 Al, 2.1 Å deep: 72.27", "Ni bonded to 8 Al and 6 Ni, 2.1 Å deep: 852.83"], "structure": {"about": "In Å, with z along the outward normal. The atoms with lines are numbered, and the rest of the species and the slab's nearest atoms follow.", "cell_ang": [[11.43, 0.0, 0.0], [-5.715, 8.082, 0.0], [0.0, 0.0, 20.0]], "atoms": ["W1 0.00 0.00 0.00", "F2 -1.71 1.33 -0.28", "F3 0.65 1.96 -0.09", "F4 -0.92 0.05 1.64", "F5 1.75 0.00 0.58", "Ni6 -0.26 0.00 -2.39", "Al7 0.99 2.11 -1.91", "F -1.69 -1.33 -0.25", "F 0.65 -1.95 -0.11", "Al -1.91 1.96 -1.95", "Al -1.91 -1.95 -1.94", "Al 1.00 -2.11 -1.93", "Al 1.02 0.00 -4.28", "Al -1.91 0.00 -4.15", "Ni 2.43 4.08 -2.31", "Ni -0.52 4.03 -2.34", "Ni 2.40 0.01 -2.31", "Ni -0.45 2.01 -4.14", "Ni -0.45 -2.00 -4.14", "Ni 2.38 2.04 -4.19", "Al 3.82 2.03 -2.08", "Al 0.96 4.05 -4.19", "Ni -3.52 0.00 -2.37", "Ni 5.19 4.06 -2.34", "Ni 2.43 -4.08 -2.32"]}, "run_times": ["the ground state of a slab in VASP, in PBEsol and then RPBE and then r²SCAN (71 atoms): 3,602 s on 16 vCPUs (AMD EPYC).", "the ground state of a slab in VASP, in r²SCAN and then RPBE and then PBEsol (71 atoms): 4,066 s on 16 vCPUs (Intel Xeon).", "a core hole of a slab in VASP, in PBEsol and then RPBE and then r²SCAN, 7 runs (71 atoms): 2,268 to 6,029 s each on 16 vCPUs (AMD EPYC, Intel Xeon).", "a core hole of a slab in VASP, in r²SCAN and then RPBE and then PBEsol, 3 runs (71 atoms): 2,087 to 3,491 s each on 16 vCPUs (AMD EPYC)."]}